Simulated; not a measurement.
{"formula": "NaBa4Sb3O12", "space_group": "Im-3m", "property": "surface energy and band edges", "of": {"face": "(1 1 0)", "terminations": ["2 O, with Ba2Sb2O2 at 1.34 Å beneath it as cut", "2 O, with NaBa2SbO2 at 1.47 Å beneath it as cut"]}, "method": {"name": "r²SCAN on a slab", "program": "dft"}, "notes": ["The cut parts a slightly buckled plane of atoms, and a face that ends in the whole plane can have very different values.", "The cut breaks 24.6 Ba–O (2.93 to 2.94 Å), 4.1 Na–O (2.26 Å) and 4.1 Sb–O (2.08 Å) bonds per nm², for the two new faces together.", "The slab's two sides differ, so its energy and stress are their means, and any pair of numbers is in the order of the terminations.", "The slab is bare and stoichiometric. A learned potential (PET-OMat) chose its cut.", "The values leave out spin–orbit coupling.", "The remaining notes are on the crystal's structure and ground state.", "The gap in r²SCAN is typically 20 to 30% too narrow, by our tests."], "caution": "Some of these results are doubtful; see the notes after them.", "values": {"mean_surface_energy_J_per_m2": null, "ionisation_energy_eV": null, "electron_affinity_eV": null}, "structure": {"cell": {"a": 8.3}, "sites": [["Na", "2a", 0, 0, 0], ["Ba", "8c", 0.25, 0.25, 0.25], ["Sb", "6b", 0, 0.5, 0.5], ["O", "12d", 0.25, 0, 0.5], ["O", "12e", 0.2724, 0, 0]], "relaxed_in": "r²SCAN", "starting_structure": "a measured one from the Crystallography Open Database", "slab": {"atoms": 60, "thickness_A": 17.6, "surface_cell": {"a": 7.19, "b": 7.19, "gamma": 109.5}}}, "ground_state": {"method": "r²SCAN", "program": "dft", "energy_above_hull_meV_per_atom": 0, "magnetic_order": "none"}, "notes_on_the_results": {"notes": ["As cut, the slab has an electric field inside, from a polar cut or from charge that passes between its sides, and it wasn't relaxed. Another termination of this face needn't have one. Such a field tilts a slab's levels, and makes its energy depend on its thickness. So its figures are unreliable, and none is given as a value."], "on_the_method": {"known_error": "None applies, since it gives no value."}}, "run_times": {"this_property": ["The learned potential PET-OMat, first guess at the structure, which DFT may not use (20 atoms): 10 s on 4 vCPUs (AMD EPYC).", "The learned potential PET-OMat, screening and relaxations of candidate slabs, 4 runs (at most 128 atoms): from 56 s (1 face) to 6.2 min (8 faces) on 16 vCPUs, summing to 11 min.", "r²SCAN relaxation in a fixed cell, 7 runs (cell with vacuum): from 30 s (60 atoms, 4 k-points, 8 steps) to 6.5 min (120 atoms, 15 k-points, 6 steps) on 16 vCPUs (AMD EPYC), summing to 17 min.", "r²SCAN single point, 18 runs: from 22 s (60 atoms, 9 k-points, cell with vacuum) to 8.3 min (120 atoms, 28 k-points, cell with vacuum) on 16 vCPUs (AMD EPYC), summing to 40 min.", "r²SCAN single point, 5 runs: from 8 s (20 atoms, 54 k-points) to 46 s (60 atoms, 4 k-points, cell with vacuum) on 4 vCPUs (AMD EPYC), summing to 1.9 min.", "r²SCAN single point with band energies, 3 runs (cell with vacuum): from 1.8 min (100 atoms, 9 k-points, bands at 16 k-points) to 8.9 min (120 atoms, 28 k-points, bands at 15 k-points) on 16 vCPUs (AMD EPYC), summing to 13 min.", "r²SCAN single point with band energies, 2 runs (20 atoms, bands at 1 k-point): 6 s (3×3×3 k-mesh) and 8 s (32 k-points) on 4 vCPUs (AMD EPYC).", "HSE06 single point (20 atoms, 32 k-points): 21 s on 16 vCPUs (AMD EPYC).", "HSE06 single point, 2 runs (cell with vacuum): 49 s (60 atoms, 4 k-points) and 9.9 min (80 atoms, 9 k-points) on 16 vCPUs (AMD EPYC).", "Together these used 25 vCPU-hours.", "These runs were for 7 cuts of its faces together."]}}